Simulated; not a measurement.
{"formula": "UOF4", "space_group": "R3m", "property": "refractive index and optical absorption", "method": {"name": "r²SCAN by independent particles, moved to HSE06's gap, without excitons, local fields, phonons or spin–orbit coupling", "program": "dft", "known_error": "In our tests on 54 crystals with direct gaps over 1.2 eV, it missed the refractive index measured below the gap by 3% on average, while Abbe numbers were about a quarter too high, and absorption near the edge was often only half the measured."}, "notes": ["With an empty 5f shell, the real absorption can begin far under HSE06's gap. UO₃'s begins about 1 eV under it (Wei et al., Chem. Sci. 16, 6744, 2025), and uranyl salts absorb from 2.5 eV (Skrodzki et al., Sci. Rep. 8, 11629, 2018), though our HSE06 gives UO₂F₂ a gap of 5.0 eV. If p, d or f levels of uranium form a band edge, spin–orbit coupling mixes them, which can brighten a weak or forbidden transition, though not one that parity forbids. r²SCAN misplaces the f levels of uranium, so the transitions from or to them are unreliable.", "The onsets share the error of HSE06's gap. In our three tests on gaps that end in an empty f level, HSE06 without spin–orbit coupling lay 0 to 1.1 eV above the measured optical gap.", "Coordinates of k are in the reciprocal axes of the conventional cell.", "The remaining notes are on the crystal's structure and ground state.", "Where empty 5f levels set the gap, that in r²SCAN can be far narrower than a hybrid functional's, and we haven't tested it against measurement.", "With spin–orbit coupling a gap in r²SCAN is usually too narrow, so it needn't be nearer the real one than the gap without."], "caution": "Some of these results are doubtful; see the notes after them.", "structure": {"cell": {"a": 13.348, "c": 5.68}, "sites": [["U", "9b", 0.1379, 0.8621, 0], ["O", "9b", 0.196, 0.804, 0.2012], ["F", "9b", 0.0748, 0.9252, 0.7718], ["F", "9b", 0.0774, 0.9226, 0.261], ["F", "18c", 0.0912, 0.3801, 0.7485]], "relaxed_in": "r²SCAN", "starting_structure": "a measured one from the Crystallography Open Database"}, "values": {"refractive_index_at_long_wavelengths": 1.66, "electronic_permittivity": 2.75, "refractive_index_at_589_nm": 1.68, "refractive_index_at_589_nm_by_polarisation": {"across c": 1.67, "along c": 1.72}, "birefringence_at_long_wavelengths": 0.046, "birefringence_at_589_nm": 0.047, "abbe_number": 35, "onset_of_direct_absorption_at_1_per_μm_eV": 4.84, "onset_above_band_gap_eV": 0.06, "onset_of_direct_absorption_at_10_per_μm_eV": 5.33, "direct_absorption_at_589_nm_per_μm": 0, "efficiency_of_an_ideal_solar_cell_0.5_μm_thick_by_direct_absorption_percent": 0.0}, "ground_state": {"method": "r²SCAN", "program": "dft", "energy_above_hull_meV_per_atom": 27, "magnetic_order": "none"}, "notes_on_the_results": {"notes": ["Every transition is moved up by 1.91 eV, which makes the least direct gap 4.78 eV, as in HSE06. That is also its band gap, to within 0.02 eV.", "The transition across r²SCAN's least direct gap, at a point near k = (0.8, 0.2, 0.38), is forbidden or nearly so: its Kane energy 2|p|²/m is under 0.01 eV. No transition at that point up to 3.0 eV higher has a mean Kane energy of 1 eV.", "The polarisations' onsets lie close together: their spread, from where one reaches 1 per μm to where all do, is 0.07 eV.", "Up to 12 eV, the mean ε₂, smoothed, has 7 peaks, of which the lowest in energy and the most prominent are 1.6 at 5.8 eV, 3.0 at 6.5 eV, 2.5 at 8.7 eV and 2.5 at 11.6 eV.", "Spin–orbit coupling, which is left out, narrows the least direct gap by 0.45 eV, and may move the onsets by as much."]}, "run_times": {"this_property": ["HSE06 single point with band energies (18 atoms, 36 k-points, bands at 4 k-points): 85 s on 16 vCPUs (AMD EPYC).", "r²SCAN single point with independent-particle optics, 2 runs (18 atoms, 80 k-points): 42 s (1 k-point for the optics, 67 empty bands) and 11 min (96 empty bands) on 4 vCPUs (AMD EPYC).", "Together these used 70 vCPU-minutes."]}}